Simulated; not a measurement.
{"formula": "HfNi2ZnSb2", "space_group": "I-42d", "property": "relaxed structure and formation energy", "method": {"name": "r²SCAN", "program": "dft", "known_error": "On compounds other than oxides and halides in our tests, it missed measured formation enthalpies by 0.06 eV per atom and volumes by 1.6% on average. Its competing phases and elements may have used any of our builds. Put on one zero, their energies agreed within 0.13 meV per atom in nine of ten, but about one magnetic run in fifty ended in another state."}, "notes": ["A learned potential took the relaxation's first steps, and DFT finished it. No distortion of lower symmetry was looked for, except any that an order of spins or orbitals brings, so the crystal may be unstable against one.", "The values with spin–orbit coupling rest on a further run, with no atom moved. All the others leave it out.", "The hull is built from a list of measured and predicted phases of these elements, in the same method. Most of those were relaxed by a learned potential and then loosely by DFT, which in a few left the potential's cell as it was.", "In our tests the cohesive energies of 22 transition metals missed by 0.4 eV per atom on average, and a compound carries its elements' errors in proportion.", "The states at the Fermi level are averaged over about 0.1 eV.", "Our list of phases has no other structure of this formula, so none was compared."], "structure": {"cell": {"a": 6.002, "c": 12.028}, "sites": [["Hf", "4a", 0, 0, 0], ["Ni", "8d", 0.2465, 0.25, 0.125], ["Zn", "4b", 0, 0, 0.5], ["Sb", "8c", 0, 0, 0.254]], "relaxed_in": "r²SCAN", "before_relaxation": {"source": "a guess, made by putting other elements into another crystal's structure, and relaxing or resizing it with learned potentials", "space_group": "I-42d", "cell": {"a": 5.995, "c": 12.048}, "sites": [["Hf", "4a", 0, 0, 0], ["Ni", "8d", 0.2478, 0.25, 0.125], ["Zn", "4b", 0, 0, 0.5], ["Sb", "8c", 0, 0, 0.2524]]}}, "values": {"formation_energy_eV_per_atom": -0.487, "energy_above_hull_meV_per_atom": 9, "cohesive_energy_eV_per_atom": 4.19, "band_gap_eV": 0.0, "states_at_fermi_level_per_eV_per_atom": 0.04, "unenhanced_sommerfeld_coefficient_mJ_per_K2_per_mol_of_atoms": 0.08, "density_g_per_cm3": 9.27, "volume_Å3_per_atom": 18.05, "magnetic_order": "none", "formation_energy_with_spin_orbit_eV_per_atom": -0.484, "band_gap_with_spin_orbit_eV": 0.0, "states_at_fermi_level_with_spin_orbit_per_eV_per_atom": 0.04, "dimensions_of_bonding": 3, "is_polar": false, "nearest_neighbours_Å": {"Hf–Ni": 2.59, "Ni–Sb": 2.59, "Ni–Zn": 2.61}, "neighbours": {"Hf": "4 Ni at 2.59 Å and 6 Sb (4 at 3.00 and 2 at 3.06 Å)", "Ni": "4 Sb (2 at 2.59 and 2 at 2.62 Å), 2 Hf at 2.59 Å and 2 Zn at 2.61 Å", "Zn": "4 Ni at 2.61 Å and 6 Sb (2 at 2.96 and 4 at 3.00 Å)", "Sb": "4 Ni (2 at 2.59 and 2 at 2.62 Å), 3 Zn (1 at 2.96 and 2 at 3.00 Å) and 3 Hf (2 at 3.00 and 1 at 3.06 Å)"}, "lowest_mixture_of_other_formulas": [{"formula": "Hf3Ni4Sb4", "space_group": "I-42m", "share_of_atoms": 0.611, "formation_energy_eV_per_atom": -0.67, "structure_is_from": "OQMD"}, {"formula": "NiZnSb", "space_group": "F-43m", "share_of_atoms": 0.3, "formation_energy_eV_per_atom": -0.242, "structure_is_from": "the Materials Project"}, {"formula": "Ni2Zn11", "space_group": "I-43m", "share_of_atoms": 0.072, "formation_energy_eV_per_atom": -0.168, "structure_is_from": "the Materials Project"}, {"formula": "ZnSb2", "space_group": "P2_1/c", "share_of_atoms": 0.017, "formation_energy_eV_per_atom": -0.097, "structure_is_by_analogy": true}], "energy_above_that_mixture_meV_per_atom": 9}, "notes_on_the_results": {"notes": ["The formation energy is relative to hcp Hf, ferromagnetic fcc Ni, hcp Zn and rhombohedral Sb.", "The relaxed crystal is itself among the listed phases, one built by analogy with a form of MgHfNi₂Sb₂.", "No lower state came from starting with parallel spins.", "It has no gap, as the valence and conduction bands overlap, by at least 0.22 eV.", "With spin–orbit coupling it has no gap, as the valence and conduction bands overlap by at least 0.21 eV. Without it there is none, as they overlap by at least 0.22 eV. The two overlaps come from different k-points, so a change in them needn't all be the coupling's."]}, "run_times": {"relaxation_and_ground_state": ["The learned potential PET-OMat, first guess at the structure, which DFT may not use (12 atoms): 8 s on 4 vCPUs (Intel Xeon).", "r²SCAN single point, 5 runs (12 atoms): from 16 s (147 k-points, light settings) to 35 s (392 k-points) on 4 vCPUs (AMD EPYC), summing to 2.1 min.", "r²SCAN relaxation (12 atoms, 200 k-points, 5 steps): 14 s on 16 vCPUs (AMD EPYC).", "r²SCAN single point with band energies, 2 runs (12 atoms, 200 k-points): 16 s (bands at 112 k-points) and 44 s (bands at 301 k-points) on 16 vCPUs (AMD EPYC).", "r²SCAN single point with band energies (12 atoms, 200 k-points, bands at 6 k-points): 20 s on 4 vCPUs (AMD EPYC).", "r²SCAN single point with density of states (12 atoms, 5×5×5 k-mesh, 10×10×10 k-mesh for the density of states): 17 s on 16 vCPUs (AMD EPYC).", "r²SCAN+SOC single point with density of states (12 atoms, 5×5×5 k-mesh, 10×10×10 k-mesh for the density of states): 50 s on 16 vCPUs (AMD EPYC).", "r²SCAN+SOC single point with band energies (12 atoms, 5×5×5 k-mesh, bands at 10 k-points): 25 s on 16 vCPUs (AMD EPYC).", "Together these used 55 vCPU-minutes."]}}